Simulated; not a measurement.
{"formula": "CuRhF5", "space_group": "C2/c", "property": "a calculation that gave no result", "of": {"calculation": "magnetocrystalline anisotropy", "settings": {"functional": "r2SCAN", "self-consistent": false}}, "method": {"name": "magnetocrystalline anisotropy, for the crystal as relaxed in r²SCAN+U+rVV10 (U = 3 eV on Cu)", "program": "dft"}, "notes": ["The remaining notes are on the crystal's structure and ground state.", "In our tests on five chlorides and bromides, the gap in r²SCAN with a U was up to 1.5 eV too narrow. We have tested no fluoride, whose gap may be several eV too narrow.", "r²SCAN+U+rVV10 can choose the wrong magnetic order, or give one to a crystal that really has none.", "Where Cu is beyond divalent, the gap and the moments can be false: r²SCAN with a U gave both to LaCuO₃, whose films are paramagnetic metals (Wang et al., arXiv:2504.07369, 2025)."], "caution": "The crystal's structure or ground state is in some doubt; see the notes after the results.", "structure": {"cell": {"a": 5.656, "b": 8.923, "c": 7.09, "beta": 105.01}, "sites": [["Cu", "4e", 0, 0.46, 0.25], ["Rh", "4a", 0, 0, 0], ["F", "4e", 0, 0.097, 0.25], ["F", "8f", 0.1712, 0.4051, 0.953], ["F", "8f", 0.2161, 0.1597, 0.6439]], "relaxed_in": "r²SCAN+U+rVV10 (U = 3 eV on Cu)", "starting_structure": "a calculated one from the Alexandria database"}, "ground_state": {"method": "r²SCAN+U+rVV10", "program": "dft", "energy_above_hull_meV_per_atom": 134, "magnetic_order": "ferromagnetic", "kind_of_order_is_decided_in_this_method": false}, "notes_on_the_results": {"notes": ["The anisotropy is not settled, since second variation couldn't be solved, and self-consistent runs alone aren't made for an order of so low a symmetry. The finest k-mesh has 100 points, with a smearing of 0.05 eV.", "The remaining notes are on the crystal's structure and ground state.", "The magnetic order is undecided, since the lowest states are too close to rank with confidence."]}, "run_times": {"this_calculation": ["r²SCAN single point with force-theorem magnetic anisotropy, stopped by an error (14 atoms, 63 k-points, spin-polarised): 22 s on 16 vCPUs (AMD EPYC).", "r²SCAN single point, 2 runs (14 atoms, spin-polarised): 39 s (63 k-points) and 62 s (100 k-points) on 4 vCPUs (AMD EPYC).", "pymatgen, Ewald sums of magnetic dipoles: 1 s on 4 vCPUs (AMD EPYC).", "Together these used 13 vCPU-minutes."]}}